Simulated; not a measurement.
{"formula": "Pd2ZrSb", "space_group": "P6_3/mmc", "property": "orbital make-up of the electronic states", "method": {"name": "r²SCAN, with Löwdin's projections of the states", "program": "our DFT code", "known_error": "In our tests on 61 crystals, our DFT code and VASP agreed within 0.05 eV on a centre and 1 point on a share nine times in ten, but another choice of orbitals often changes a share by 10 to 60% of itself, and typically moves a centre by 0.1 eV, or by 0.3 for an early metal's d and 0.7 for a metal's p."}, "notes": ["Our DFT code projects the states on free atoms' orbitals, made orthogonal by Löwdin's method, and our own script averages over energy, so counts and shares are approximate.", "A shell's centre is the mean energy of the middle 80% of its filled states, over all its element's atoms, and its marks are the means around their 10% and 90% points. Its count includes its share of the bonds, so a formally empty shell has one too.", "Energies are from the Fermi level, and states are counted down to −12 eV, or −17 for Zr 4d, Sb 5s and Sb 5p. A shell may have gaps between its marks, so its centre is a mean and needn't be a level. Weight in a distant band can pull a mark far out, and the centre too.", "Densities of states are of both spins, and are converged to about 5%, except beside narrow peaks and in dips. Those at the Fermi level are averaged over about 0.1 eV, so beside a steep edge they take in its tail.", "The rest of the states lies in shells that aren't named, such as most elements' outer s, or in no orbital, as between the atoms. Most metals' empty p shells aren't projected on, so their neighbours' counts and shares take in part of that weight.", "These states are calculated without spin–orbit coupling, which would split Sb 5p."], "structure": {"cell": {"a": 4.449, "c": 8.722}, "sites": [["Pd", "4f", "1/3", "2/3", 0.5943], ["Zr", "2c", "1/3", "2/3", 0.25], ["Sb", "2a", 0, 0, 0]], "relaxed_in": "r²SCAN", "starting_structure": "a calculated one from the Alexandria database"}, "values": {"filled_shells": {"Pd 4d": {"electrons_per_atom": 9.3, "centre_eV": -3.65, "lower_mark_eV": -5.3, "upper_mark_eV": -1.9}, "Zr 4d": {"electrons_per_atom": 2.9, "centre_eV": -2.39, "lower_mark_eV": -5.8, "upper_mark_eV": -0.3}, "Sb 5s": {"electrons_per_atom": 1.5, "centre_eV": -10.38, "lower_mark_eV": -11.2, "upper_mark_eV": -4.5}, "Sb 5p": {"electrons_per_atom": 3.6, "centre_eV": -3.91, "lower_mark_eV": -6.2, "upper_mark_eV": -0.7}}, "states_at_the_fermi_level_per_eV_per_atom": 0.59, "mean_states_per_eV_per_atom_in_ranges_from_the_fermi_level": {"−1.5 to 0 eV": 0.59, "−0.3 to 0 eV": 0.71, "0 to 0.3 eV": 0.44, "0 to 1.5 eV": 0.37}, "shares_at_the_fermi_level_percent": {"Zr 4d": 45, "Pd 4d": 28, "Sb 5p": 19, "Sb 5s": 1, "the rest": 7}, "states_at_the_fermi_level_per_eV_per_atom_of_its_element": {"Pd 4d": 0.32, "Zr 4d": 1.06, "Sb 5s": 0.03, "Sb 5p": 0.44}}, "ground_state": {"method": "r²SCAN", "program": "our DFT code", "energy_above_hull_meV_per_atom": 89, "magnetic_order": "none"}, "notes_on_the_results": {"notes": ["Within 1.5 eV of the Fermi level the density of states, per eV and atom and averaged over about 0.1 eV, is highest (1.11) at the upper end of that range. Within 1.5 eV of the Fermi level it is lowest (0.11) at +0.95 eV."]}, "run_times": {"this_property": ["Our DFT code, r²SCAN single point with density of states (8 atoms, 324 k-points, 2,312-point k-mesh for the density of states): 46 s on 4 vCPUs (Intel Xeon)."]}}